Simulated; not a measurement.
{"formula": "Ba3Sn2MoO9", "space_group": "C2/m", "property": "lattice thermal conductivity", "of": {"temperature_K": 300}, "method": {"name": "the phonons' Boltzmann equation with three-phonon, four-phonon and isotope scattering but none by spins, and wave-like tunnelling between branches, on forces from r²SCAN+U", "program": "The DFT code, phono3py 4.13 and FourPhonon 1.3, with our own scripts for the force constants", "known_error": "Our test against measurement left out runs that failed such a check."}, "notes": ["The crystal is taken as perfectly ordered, and any mixing of its elements on one kind of site, as in a solid solution, would usually lower the conductivity, and greatly if their masses differ widely.", "The forces are those of the antiferromagnetic state that was calculated, at 0 K. Heat that the spins carry is left out, and so is their scattering of phonons. That scattering would lower the lattice's part, above all where the spins are disordered. In our test at 300 K, MnF₂, MnO and MnTe, and NiO and Fe₂O₃ with a U, came out at 0.7 to 1.4 times their measured conductivities, but Cr₂O₃ at 3.4 times.", "An element's sites are numbered in the order in which the structure lists them.", "Wavevectors q are in the reciprocal axes of the conventional cell.", "The values leave out spin–orbit coupling.", "The remaining notes are on the crystal's structure and ground state.", "The gap in r²SCAN+U may be too narrow, but a U on Mo or W can also open a gap in a crystal that is really a metal.", "r²SCAN+U can choose the wrong magnetic order, or give one to a crystal that really has none.", "With a U, an order of the d orbitals can distort a crystal far more than it really does."], "caution": "Some of these results are doubtful; see the notes after them.", "structure": {"cell": {"a": 10.138, "b": 5.801, "c": 7.14, "beta": 90.74}, "sites": [["Ba", "2a", 0, 0, 0], ["Ba", "4i", 0.332, 0, 0.6652], ["Sn", "4i", 0.3338, 0, 0.1672], ["Mo", "2c", 0, 0, 0.5], ["O", "2b", 0, 0.5, 0], ["O", "4e", 0.25, 0.25, 0], ["O", "4i", 0.1718, 0, 0.3349], ["O", "8j", 0.0793, 0.2471, 0.6663]], "relaxed_in": "r²SCAN+U (U = 2.7 eV on Mo)", "starting_structure": "a calculated one from the Alexandria database"}, "values": {"conductivity_W_per_m_K": null}, "ground_state": {"method": "r²SCAN+U", "program": "dft", "energy_above_hull_meV_per_atom": 17, "magnetic_order": "antiferromagnetic"}, "notes_on_the_results": {"notes": ["Those differ slightly, which adds to the error of any difference between the runs, and can by itself fail a check.", "The conductivity isn't settled, since the fitted force constants miss the cubic forces by 28.9%, where the limit is 25%. That is a failure of the fit, which in a magnet or a metal can come of the electrons changing their state as the atoms move.", "The solution itself came to 6.35 W/(m K), as a mean over directions. That and the figures below may be far off, and count as no values. The force constants were fitted to the forces in 48 randomly displaced supercells, with Born charges found by perturbation theory with PBEsol+U, on the crystal as relaxed in that, with a U of 4.38 eV on Mo.", "By direction, the solution came to 5.99 W/(m K) along a, 6.64 along b and 6.41 along c, and its principal values are 5.71, 6.64 and 6.70. The lowest lies 32° from a.", "The heat capacity is 2.46 MJ/(m³ K). In displacements as large as classical thermal motion's, the cubic forces are 16% of the harmonic ones. The strongest bonds set that figure, which says little of a loosely held atom. Over all the modes, most of which carry little heat, the phonons' widths are on average 2.2% of their frequencies. Four-phonon collisions make 7% of the scattering of those that carry the heat.", "Half of the heat is carried by phonons below 74 cm⁻¹, and nine tenths below 214, in a spectrum that reaches 776 and whose widest gap runs from 419 to 469. Half is carried by free paths of over 25 nm, in modes that hold 1.0% of the heat capacity. Half is carried by phonons that are faster than 3.0 km/s, and half by those that live longer than 8.7 ps. These medians follow whichever modes still carry the heat, so more scattering can raise them.", "By frequency, in steps of 50 cm⁻¹ from zero, the shares of the heat are 28, 35, 10, 15, 6 and 3%, with 4% above 300. By branch, counted from the lowest at each wavevector, the first 6 carry 17, 18, 25, 1, 2 and 1%, and the other 39 together 36%.", "These are the 8 modes with the largest shares of the heat on this mesh of 490 wavevectors, each with its number of equivalent wavevectors, its frequency, speed and lifetime, and their joint share: branch 3 at q = (0, 0, 1/7), ×2, 43 cm⁻¹, 6.2 km/s, 50 ps, 4.4%; branch 3 at q = (1/5, 0, 0), ×2, 40 cm⁻¹, 5.9 km/s, 45 ps, 3.6%; branch 3 at q = (0, 1/7, 0), ×2, 53 cm⁻¹, 6.1 km/s, 28 ps, 3.2%; branch 3 at q = (1/5, 1/7, 0), ×4, 64 cm⁻¹, 5.5 km/s, 18 ps, 2.6%; branch 3 at q = (0, 1/7, 1/7), ×4, 66 cm⁻¹, 5.5 km/s, 16 ps, 2.3%; branch 3 at q = (1/5, 1/7, −1/7), ×4, 74 cm⁻¹, 5.2 km/s, 16 ps, 1.7%; branch 3 at q = (1/5, 0, 1/7), ×2, 60 cm⁻¹, 5.9 km/s, 21 ps, 1.5%; branch 2 at q = (1/5, 1/7, 0), ×4, 40 cm⁻¹, 3.4 km/s, 26 ps, 1.4%. The modes nearest Γ also stand for the longer waves that the mesh misses, so their shares, and those of the lowest frequencies, depend on the mesh.", "It would be 8% higher without four-phonon scattering, 1% higher with one isotope of each element, and the same by relaxation times. Tunnelling between modes gives 10% of it, or 0.62 W/(m K), which is left out of the shares of the heat above. Our own correction for the longest sound waves, which phono3py's mesh samples poorly, gives 13% of the conductivity. In grains of 100 nm, whose walls scatter every phonon, it is 4.59 W/(m K), or 72% as much. That includes 0.62 W/(m K) of tunnelling, which was calculated again with the walls' scattering added to the modes' widths. Of the heat in those grains, tunnelling aside, half is carried below 107 cm⁻¹ and nine tenths below 240, and the lowest three branches carry 45%. With tunnelling, the conductivity within such a grain is 4.34 W/(m K) along a, 4.91 along b and 4.52 along c. Tunnelling isn't calculated again for the mean values without four-phonon scattering and with one isotope of each element, but is held at 0.62 W/(m K).", "By the fitted force constants, the lowest optical mode at Γ is 103 cm⁻¹, moving the atoms mostly along c, with 94% of its kinetic energy on Ba (71% on Ba1 and 23% on Ba2); and the lowest mode of the waves that double the cell, at q = (0, 0, 1/2), is 72 cm⁻¹, moving the atoms mostly along a, with 69% of its kinetic energy on Ba (43% on Ba1 and 26% on Ba2), 20% on Sn and 11% on O. A mode can be low because its atoms are heavy, so these shares needn't show which atom is held most loosely.", "A separate calculation of its harmonic spectrum, by frozen waves, found no imaginary mode at its own wavevectors.", "The remaining notes are on the crystal's structure and ground state.", "The crystal's relaxation began in space group P-3m1 with 15 atoms in the primitive cell, and didn't keep that symmetry."]}, "run_times": {"this_property": ["Drawing of randomly displaced supercells: 2 s on 4 vCPUs (AMD EPYC).", "r²SCAN+U single point, 50 runs (spin-polarised): from 60 s (90 atoms, 2×2×2 k-mesh) to 11 min (150 atoms, 2×2×2 k-mesh) on 16 vCPUs (AMD EPYC), summing to 2.9 h.", "r²SCAN+U single point, 2 runs (120 atoms, 6 k-points, spin-polarised): 12 to 14 min each on 16 vCPUs (AMD EPYC).", "PBEsol+U single point, 2 runs (30 atoms, 24 k-points, spin-polarised): 26 to 27 s each on 4 vCPUs (AMD EPYC).", "PBEsol+U single point (30 atoms, 96 k-points, spin-polarised): 20 s on 16 vCPUs (AMD EPYC).", "PBEsol+U search for the lowest filling of the orbitals (30 atoms, 8 k-points, spin-polarised, light settings): 1.7 min on 4 vCPUs (AMD EPYC).", "PBEsol+U relaxation (30 atoms, 24 k-points, spin-polarised, 7 steps): 20 s on 16 vCPUs (AMD EPYC).", "PBEsol+U single point with band energies, 3 runs (30 atoms, 96 k-points, spin-polarised): from 22 s (bands at 21 k-points) to 56 s (bands at 73 k-points) on 16 vCPUs (AMD EPYC), summing to 1.7 min.", "PBEsol+U DFPT permittivity and Born charges with their ground state (30 atoms, 60 k-points, further k-points of its own for the field's response, spin-polarised): 1.8 min on 16 vCPUs (AMD EPYC).", "phono3py and FourPhonon, phonon Boltzmann transport with three-phonon scattering and randomly sampled four-phonon processes, after a fit of force constants to given forces (15 atoms, 490 three-phonon q-points): 4.8 min on 16 vCPUs (AMD EPYC).", "Together these used 55 vCPU-hours."]}}